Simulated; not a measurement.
{"formula": "Ca2CuAu4Si3", "space_group": "P-4m2", "property": "electric field gradients and quadrupole couplings", "method": {"name": "r²SCAN", "program": "dft", "known_error": "These runs use's own PAW data, which differ from the ground state's."}, "notes": ["The gradients are for atoms at rest. Vzz is the tensor's principal value of largest size. A coupling is the size of eQVzz/h, for the isotope's tabulated quadrupole moment Q (Stone, IAEA, INDC(NDS)-0833, 2021). A site's number counts its element's sites in the structure's order.", "Spin–orbit coupling is left out, which can move the gradients at and beside Au. In our tests it moved some heavy elements' by next to nothing, and Bi's in Bi₂Se₃ by over half."], "caution": "Some of these results are doubtful; see the notes after them.", "values": {"sites": {"Ca": {"Vzz_1e21_V_per_m2": 0.44, "asymmetry": 0.42, "isotope": "43Ca", "quadrupole_coupling_size_MHz": 0.432, "highest_NQR_line_MHz": 0.091}, "Cu": {"Vzz_1e21_V_per_m2": 3.02, "asymmetry": 0.0, "isotope": "63Cu", "quadrupole_coupling_size_MHz": 16.0, "highest_NQR_line_MHz": 8.02}, "Au1": {"Vzz_1e21_V_per_m2": -5.54, "asymmetry": 0.0, "Vzz_axis": "along c", "isotope": "197Au", "quadrupole_coupling_size_MHz": 73.3, "highest_NQR_line_MHz": 36.7}, "Au2": {"Vzz_1e21_V_per_m2": -3.53, "asymmetry": 0.0, "Vzz_axis": "along c", "isotope": "197Au", "quadrupole_coupling_size_MHz": 46.7, "highest_NQR_line_MHz": 23.4}, "Au3": {"Vzz_1e21_V_per_m2": 20.0, "asymmetry": 0.27, "Vzz_axis": "at right angles to c", "isotope": "197Au", "quadrupole_coupling_size_MHz": 264, "highest_NQR_line_MHz": 134}, "Si1": {"Vzz_1e21_V_per_m2": -0.02}, "Si2": {"Vzz_1e21_V_per_m2": -0.27, "asymmetry": 0.91}}}, "structure": {"cell": {"a": 4.318, "c": 10.121}, "sites": [["Ca", "2g", 0, 0.5, 0.2472], ["Cu", "1a", 0, 0, 0], ["Au", "1c", 0.5, 0.5, 0.5], ["Au", "1d", 0, 0, 0.5], ["Au", "2g", 0, 0.5, 0.8713], ["Si", "1b", 0.5, 0.5, 0], ["Si", "2g", 0, 0.5, 0.6344]], "relaxed_in": "r²SCAN", "starting_structure": "a calculated one from the Alexandria database"}, "ground_state": {"method": "r²SCAN", "program": "dft", "energy_above_hull_meV_per_atom": 41, "magnetic_order": "none"}, "notes_on_the_results": {"notes": ["By Löwdin's projections in the DFT code, Au1's d orbitals hold 9.58 electrons, and dxy + dx²−y² − (dxz + dyz)/2 − dz² is +0.01, with z along the axis of Vzz; Au2's d orbitals hold 9.58 electrons, and dxy + dx²−y² − (dxz + dyz)/2 − dz² is +0.02, with z along the axis of Vzz; Au3's d orbitals hold 9.57 electrons, and dxy + dx²−y² − (dxz + dyz)/2 − dz² is −0.07, with z along the axis of Vzz. These counts move charge from anions to cations, so they compare only between sites with like neighbours, and to about 0.03 electron. A positive imbalance makes Vzz more positive, but uneven p orbitals, which aren't counted, often outweigh it.", "The gradient at Au1, Au2 and Au3 is less sure than the known error says. Those of linear gold(I) were 11 to 38% too small, and those of square-planar gold(III) up to 1.9 mm/s off, most of all where the measured one is near zero.", "At Ca, Cu, Si1 and Si2, a coarser mesh of k-points may change the gradient by up to a quarter, or by 0.04 × 10²¹ V/m² where it is small.", "At Si1 the asymmetry comes out as 0.00. Only Vzz is given as a value, and it shows only that the gradient is near zero, since in a metal so small a one may be mostly the k-mesh's noise.", "Where the asymmetry is near 1, Vzz's sign and axis say little."]}, "run_times": {"this_property": ["r²SCAN single point with electric field gradients (10 atoms, 2,048 k-points): 75 s on 4 vCPUs (Intel Xeon).", "r²SCAN single point with electric field gradients on a coarser k-mesh as a check (10 atoms, 968 k-points): 78 s on 4 vCPUs (Intel Xeon).", "r²SCAN single point (10 atoms, 486 k-points): 34 s on 4 vCPUs (AMD EPYC).", "Together these used 12 vCPU-minutes."]}}